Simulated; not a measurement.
{"formula": "FeGe2O4", "space_group": "Imma", "property": "band gap", "method": {"name": "HSE06, without phonons or spin–orbit coupling", "program": "dft", "known_error": "In our tests on 44 magnetic insulators of 3d metals, HSE06 missed the measured gap, mostly an edge of absorption, by 0.7 eV on average, and was usually too wide."}, "notes": ["HSE06's band edges were sought on its k-mesh, at points where the ground state's bands lie at or near their edges, and where its own levels pointed to a narrower gap. So a place that symmetry doesn't fix is usually taken from those bands, and is only rough.", "Coordinates of k are in the reciprocal axes of the conventional cell.", "The remaining notes are on the crystal's structure and ground state.", "r²SCAN+U can choose the wrong magnetic order, or give one to a crystal that really has none.", "With a U, an order of the d orbitals can distort a crystal far more than it really does."], "values": {"band_gap_eV": 1.69, "gap_type": "indirect", "valence_top_at": "near k = (0, 0.27, 1)", "conduction_bottom_at": "Γ", "least_direct_gap_eV": 2.15, "least_direct_gap_at": "zone-boundary point k = (0, 0.5, 0.5)", "sizes_of_the_largest_moments_within_atomic_spheres_μB": {"Fe": 3.37}}, "structure": {"cell": {"a": 5.988, "b": 5.997, "c": 9.229}, "sites": [["Fe", "4e", 0, 0.25, 0.6431], ["Ge", "4a", 0, 0, 0], ["Ge", "4c", 0.25, 0.25, 0.25], ["O", "8h", 0, 0.0131, 0.7996], ["O", "8i", 0.2192, 0.25, 0.0003]], "relaxed_in": "r²SCAN+U (U = 2.5 eV on Fe)", "starting_structure": "a calculated one from the Open Quantum Materials Database"}, "ground_state": {"method": "r²SCAN+U", "program": "dft", "energy_above_hull_meV_per_atom": 397, "band_gap_eV": 0.99, "magnetic_order": "antiferromagnetic"}, "notes_on_the_results": {"notes": ["The remaining notes are on the crystal's structure and ground state.", "The crystal's relaxation began in space group I4_1/amd with 14 atoms in the primitive cell, and didn't keep that symmetry.", "Against the structure on which the magnetic orders were first compared, the lowest one's relaxation shifts atoms by up to 0.26 Å."]}, "run_times": {"this_property": ["HSE06 single point with band energies (14 atoms, 48 k-points, bands at 7 k-points, spin-polarised): 1.9 min on 16 vCPUs (AMD EPYC)."]}}